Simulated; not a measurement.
{"formula": "MoO2", "space_group": "Pnma", "property": "relaxed structure and formation energy", "method": {"name": "r²SCAN+U (U = 2.7 eV on Mo)", "program": "our DFT code", "known_error": "On oxides and halides with a U in our tests, it missed measured formation enthalpies by 0.03 eV per atom and volumes by 1% on average. Its competing phases and elements may have used any of our builds. Put on one zero, their energies agreed within 0.13 meV per atom in nine of ten, but about one magnetic run in fifty ended in another state."}, "notes": ["A learned potential took the relaxation's first steps, and DFT finished it. No distortion of lower symmetry was looked for, except any that an order of spins or orbitals brings, so the crystal may be unstable against one.", "The hull is built from a list of measured and predicted phases of these elements, in the same method. Most of those were relaxed by a learned potential and then loosely by DFT, which in a few left the potential's cell as it was.", "The energies of the metals with a U, and of O₂, F₂ and Cl₂, each have a shift that is fitted to measured formation enthalpies.", "A label such as Mo1 counts that element's sites, in the structure's order.", "The formation energy is relative to Mo's fitted energy and O₂'s fitted energy.", "In r²SCAN+U, our DFT code puts Mo₂O₃, of which our lists have no measured sample, 0.2 eV per Mo below a mixture of Mo and MoO₂, with the metal at its fitted energy. VASP, whose U acts on other orbitals, puts it 0.1 eV above. So the energy of a reaction in which trivalent Mo changes its valence is unsure by a few tenths of an eV per Mo, which can bear on the energy above the hull.", "r²SCAN+U can choose the wrong magnetic order, or give one to a crystal that really has none."], "caution": "Some of these results are doubtful; see the notes after them.", "structure": {"cell": {"a": 10.404, "b": 8.872, "c": 4.645}, "sites": [["Mo", "4c", 0.092, 0.25, 0.0124], ["Mo", "8d", 0.1373, 0.5741, 0.4937], ["O", "4c", 0.2688, 0.25, 0.1882], ["O", "4c", 0.4416, 0.25, 0.7582], ["O", "8d", 0.0298, 0.0893, 0.2817], ["O", "8d", 0.1944, 0.0769, 0.7874]], "relaxed_in": "r²SCAN+U (U = 2.7 eV on Mo)", "before_relaxation": {"source": "a calculated one from the Materials Cloud three-dimensional crystals database, as copied in the data set Massive Atomic Diversity", "space_group": "Pnma", "cell": {"a": 9.64, "b": 8.407, "c": 4.739}, "sites": [["Mo", "4c", 0.1353, 0.25, 0.0196], ["Mo", "8d", 0.1328, 0.6007, 0.5074], ["O", "4c", 0.2946, 0.25, 0.2997], ["O", "4c", 0.4582, 0.25, 0.7443], ["O", "8d", 0.0441, 0.0871, 0.2775], ["O", "8d", 0.1997, 0.0736, 0.7767]]}}, "values": {"formation_energy_eV_per_atom": -1.969, "energy_above_hull_meV_per_atom": 83, "band_gap_eV": 0.0, "states_at_fermi_level_per_eV_per_atom": 0.06, "unenhanced_sommerfeld_coefficient_mJ_per_K2_per_mol_of_atoms": 0.15, "density_g_per_cm3": 5.95, "volume_Å3_per_atom": 11.91, "magnetic_order": "ferromagnetic", "kind_of_order_is_decided_in_this_method": true, "net_moment_μB_per_formula_unit": 2.0, "dimensions_of_bonding": 3, "is_polar": false, "nearest_neighbours_Å": {"Mo–O": 2.0}, "neighbours": {"Mo1": "6 O (2 at 2.00, 2 at 2.01 and 2 at 2.14 Å) [MoO₆ octahedron, angles 75 to 98°]", "Mo2": "6 O at 2.00 to 2.08 Å [MoO₆ octahedron, angles 78 to 105°]", "O1": "3 Mo (1 at 2.01 and 2 at 2.05 Å)", "O2": "3 Mo (1 at 2.01 and 2 at 2.07 Å)", "O3": "3 Mo (1 at 2.00, 1 at 2.03 and 1 at 2.08 Å)", "O4": "3 Mo (2 at 2.00 and 1 at 2.14 Å)"}, "shortest_distances_of_other_pairs_Å": {"Mo–Mo": 3.12}, "lowest_mixture_of_other_formulas": [{"formula": "Mo6O11", "space_group": "P-1", "share_of_atoms": 0.773, "formation_energy_eV_per_atom": -1.967, "structure_is_by_analogy": true}, {"formula": "Mo4O11", "space_group": "Pc", "share_of_atoms": 0.227, "formation_energy_eV_per_atom": -1.93, "structure_is_from": "the Materials Project"}], "energy_above_that_mixture_meV_per_atom": -10}, "measured": ["Measured on MoO2 (monoclinic, P21/c): density 6.34 g/cm³.", "Measured on MoO2 (rutile-type): density 6.47 g/cm³.", "Measured on MoO2 (P21/c): formation enthalpy -588.9 kJ/mol, or -2.035 eV/atom (298 K).", "Measured on MoO2 (monoclinic, P21/c): formation enthalpy -586 kJ/mol (298 K).", "Measured on MoO2 (monoclinic, P21/c): formation enthalpy -587.9 kJ/mol, or -2.031 eV/atom (298 K).", "Measured on MoO2 (P21/c): volume 10.96 Å³/atom (diffraction).", "Measured on MoO2 (P21/c): volume 10.83 Å³/atom (diffraction)."], "notes_on_the_results": {"notes": ["The states at the Fermi level are averaged over about 0.1 eV. Its bands overlap so little that this average may be what gives it most of them, so they and the Sommerfeld coefficient are only rough.", "The crystal's relaxation moved far from the starting structure.", "Through its 6 O, Mo1 shares edges with 2 Mo, and corners with 8 Mo (Mo–O–Mo 128 to 132°). Through its 6 O, Mo2 shares edges with 3 Mo, and corners with 6 Mo (Mo–O–Mo 125 to 132°).", "The crystal lies 83 meV per atom above another structure of this formula, one from the Materials Project in space group P4_2/mnm. That structure has a formation energy of −2.052 eV per atom and 11.6 Å³ per atom, and is listed with 12 atoms in its primitive cell. On its own mesh of k-points, that structure's gap is zero in r²SCAN+U (a full calculation may find another magnetic order, and a gap that differs by about 1 eV).", "Occupations of the d shells' natural orbitals, out of 1 for each spin, with U = 2.7 eV on Mo: Mo1, majority 0.95, 0.90, 0.49, 0.36, 0.35 and minority 0.30, 0.29, 0.17, 0.13 × 2; Mo2, majority 0.97, 0.90, 0.50, 0.37, 0.34 and minority 0.31, 0.30, 0.17, 0.13, 0.12.", "The electrons with a U may settle in several states, and this is the lowest that a search found in this cell.", "It has no gap, as the valence and conduction bands overlap, by at least 0.06 eV.", "A U works against bonds between atoms of Mo or W, and favours moments in their place. In our tests the U stretched the Mo–Mo pairs of four halides 0.6 to 0.7 Å beyond their measured lengths, which r²SCAN alone missed by 0.2 to 0.3. It stretched two other crystals' by 0.2, and left several as they were. In this crystal, atoms of Mo or W have moments, and their polyhedra share edges or faces. Not all such neighbours really bond. But if these do, their moments, their couplings and the gap may be false, and a form with shorter bonds may be more stable. An oxide may also seem much more stable than it is: of 36 with such moments, the U lowered the energy above the hull in 28, and by over 100 meV per atom in 11.", "The crystal comes out as a metal with its U, which suits insulators: a U favours moments, and an order of charges or orbitals that would open a gap can be missed."]}, "run_times": {"relaxation_and_ground_state": ["The learned potential PET-MAD, first guess at the structure, which DFT may not use (36 atoms): 13 s on 4 vCPUs (AMD EPYC).", "Our DFT code, r²SCAN+U single point, 55 runs: from 14 s (36 atoms, 16 k-points, light settings) to 2.5 min (36 atoms, 24 k-points, spin-polarised) on 4 vCPUs, summing to 40 min.", "Our DFT code, r²SCAN+U single point, 34 runs (spin-polarised): from 7 s (36 atoms, 16 k-points, light settings) to 1.8 min (36 atoms, 96 k-points) on 16 vCPUs, summing to 13 min.", "Our DFT code, r²SCAN+U single point, 3 runs (spin-polarised): from 3 s (36 atoms, 60 k-points, light settings) to 5 s (36 atoms, 108 k-points) on one H100 GPU, summing to 11 s.", "Our DFT code, r²SCAN+U relaxation, 3 runs (36 atoms): from 17 s (24 k-points, 2 steps) to 4.0 min (24 k-points, spin-polarised, 12 steps) on 4 vCPUs, summing to 5.3 min.", "Our DFT code, r²SCAN+U relaxation, 7 runs (spin-polarised): from 21 s (36 atoms, 45 k-points, 2 steps) to 4.2 min (36 atoms, 45 k-points, 15 steps) on 16 vCPUs, summing to 11 min.", "Our DFT code, r²SCAN+U relaxation, 4 runs (spin-polarised): from 5 s (36 atoms, 54 k-points, 2 steps) to 7 s (36 atoms, 54 k-points, 11 steps) on one H100 GPU, summing to 21 s.", "Our DFT code, r²SCAN+U single point (72 atoms, 12 k-points, spin-polarised, light settings): 40 s on 16 vCPUs (AMD EPYC).", "Our DFT code, r²SCAN+U search for the lowest filling of the orbitals (36 atoms, 12 k-points, spin-polarised, light settings): 7.8 min on 4 vCPUs (Intel Xeon 6975P-C).", "Our DFT code, r²SCAN+U search for the lowest filling of the orbitals (36 atoms, 8 k-points, spin-polarised, light settings): 20 s on one H100 GPU.", "Our DFT code, r²SCAN+U single point with band energies, 3 runs (36 atoms, 216 k-points, spin-polarised): from 61 s (bands at 129 k-points) to 80 s (bands at 23 k-points) on 16 vCPUs, summing to 3.6 min.", "Our DFT code, r²SCAN+U single point with band energies (36 atoms, 216 k-points, bands at 20 k-points, spin-polarised): 4 s on one H100 GPU.", "Together these used 11 vCPU-hours and 57 s of an H100."]}}